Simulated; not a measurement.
{"formula": "MgMn3Pd6", "space_group": "P-1", "property": "relaxed structure and formation energy", "method": {"name": "r²SCAN", "program": "dft", "known_error": "On magnetic metals in our tests, it missed measured formation enthalpies by 0.08 eV per atom and volumes by 2% on average. Its competing phases and elements may have used any of our builds. Put on one zero, their energies agreed within 0.13 meV per atom in nine of ten, but about one magnetic run in fifty ended in another state."}, "notes": ["A learned potential took the relaxation's first steps, and DFT finished it. No distortion of lower symmetry was looked for, except any that an order of spins or orbitals brings, so the crystal may be unstable against one.", "The hull is built from a list of measured and predicted phases of these elements, in the same method. Most of those were relaxed by a learned potential and then loosely by DFT, which in a few left the potential's cell as it was.", "In our tests the cohesive energies of 22 transition metals missed by 0.4 eV per atom on average, and a compound carries its elements' errors in proportion.", "The states at the Fermi level are averaged over about 0.1 eV.", "A label such as Mn1 counts that element's sites, in the structure's order.", "The formation energy is relative to hcp Mg, antiferromagnetic δ-Mn (lower in r²SCAN than its usual form) and fcc Pd (ferromagnetic in r²SCAN, unlike the real metal; the moments lower that metal by about 10 meV per Pd atom).", "Our list of phases has no other structure of this formula, so none was compared.", "r²SCAN can give a metal moments that are too large, or that the real one lacks, and can choose the wrong order."], "caution": "Some of these results are doubtful; see the notes after them.", "structure": {"cell": {"a": 4.642, "b": 7.378, "c": 9.685, "alpha": 68.6, "beta": 77, "gamma": 81.52}, "sites": [["Mg", "2i", 0.2219, 0.0556, 0.1051], ["Mn", "2i", 0.2442, 0.6422, 0.3043], ["Mn", "2i", 0.2489, 0.4677, 0.893], ["Mn", "2i", 0.2664, 0.2373, 0.5018], ["Pd", "2i", 0.2379, 0.9418, 0.3992], ["Pd", "2i", 0.2425, 0.3541, 0.1994], ["Pd", "2i", 0.2455, 0.5482, 0.5963], ["Pd", "2i", 0.2628, 0.8515, 0.6999], ["Pd", "2i", 0.266, 0.1593, 0.8022], ["Pd", "2i", 0.2675, 0.7486, 0.0069]], "relaxed_in": "r²SCAN", "before_relaxation": {"source": "a calculated one from the Alexandria database", "space_group": "P2_1/m", "cell": {"a": 7.556, "b": 4.485, "c": 9.517, "beta": 107.69}, "sites": [["Mg", "2e", 0.0522, 0.25, 0.4014], ["Mn", "2e", 0.2308, 0.25, 0.011], ["Mn", "2e", 0.4605, 0.25, 0.6114], ["Mn", "2e", 0.6397, 0.25, 0.2044], ["Pd", "2e", 0.1587, 0.25, 0.705], ["Pd", "2e", 0.3554, 0.25, 0.3119], ["Pd", "2e", 0.5408, 0.25, 0.9108], ["Pd", "2e", 0.7454, 0.25, 0.4978], ["Pd", "2e", 0.848, 0.25, 0.8076], ["Pd", "2e", 0.9305, 0.25, 0.1113]]}}, "values": {"formation_energy_eV_per_atom": -0.519, "energy_above_hull_meV_per_atom": 17, "cohesive_energy_eV_per_atom": 4.12, "band_gap_eV": 0.0, "states_at_fermi_level_per_eV_per_atom": 0.33, "unenhanced_sommerfeld_coefficient_mJ_per_K2_per_mol_of_atoms": 0.79, "density_g_per_cm3": 9.16, "volume_Å3_per_atom": 15.01, "magnetic_order": "antiferromagnetic", "kind_of_order_is_decided_in_this_method": true, "net_moment_μB_per_formula_unit": 0.0, "dimensions_of_bonding": 3, "is_polar": false, "nearest_neighbours_Å": {"Mn–Pd": 2.63, "Mg–Pd": 2.68, "Pd–Pd": 2.72}, "neighbours": {"Mg": "9 Pd at 2.68 to 2.79 Å, 2 Mn at 2.96 and 2.99 Å and 1 Mg at 3.12 Å", "Mn1": "8 Pd at 2.65 to 2.79 Å, 3 Mn (2 at 2.90 and 1 at 2.92 Å) and 1 Mg at 2.96 Å [cuboctahedron]", "Mn2": "9 Pd at 2.63 to 2.86 Å, 2 Mn at 2.85 and 2.90 Å and 1 Mg at 2.99 Å [cuboctahedron]", "Mn3": "10 Pd at 2.67 to 2.80 Å and 2 Mn at 2.90 and 2.92 Å [cuboctahedron]", "Pd1": "4 Mn (2 at 2.67, 1 at 2.68 and 1 at 2.74 Å), 1 Mg at 2.68 Å and 7 Pd at 2.75 to 2.95 Å [cuboctahedron]", "Pd2": "5 Mn at 2.63 to 2.77 Å, 1 Mg at 2.70 Å and 6 Pd at 2.72 to 2.95 Å [cuboctahedron]", "Pd3": "7 Mn at 2.65 to 2.80 Å and 5 Pd at 2.78 to 2.85 Å [cuboctahedron]", "Pd4": "8 Pd at 2.72 to 2.79 Å, 3 Mn (1 at 2.76, 1 at 2.77 and 1 at 2.79 Å) and 1 Mg at 2.77 Å [cuboctahedron]", "Pd5 and Pd6": "4 Mn at 2.67 to 2.86 Å, 3 Mg at 2.71 to 2.79 Å and 5 Pd at 2.79 to 2.95 Å [cuboctahedron]"}, "lowest_mixture_of_other_formulas": [{"formula": "Mn7Pd9", "space_group": "I4/mmm", "share_of_atoms": 0.64, "formation_energy_eV_per_atom": -0.521, "structure_is_from": "the Materials Project"}, {"formula": "MgPd2", "space_group": "Pnma", "share_of_atoms": 0.3, "formation_energy_eV_per_atom": -0.587, "structure_is_from": "the Materials Project"}, {"formula": "MnPd2", "space_group": "Pnma", "share_of_atoms": 0.06, "formation_energy_eV_per_atom": -0.454, "structure_is_from": "the Materials Project"}], "energy_above_that_mixture_meV_per_atom": 17}, "notes_on_the_results": {"notes": ["The crystal's relaxation began in space group P2_1/m with 20 atoms in the primitive cell, and didn't keep that symmetry.", "Against the structure on which the magnetic orders were first compared, the lowest one's relaxation strains the crystal by up to 13.4% and shifts atoms by up to 0.13 Å."]}, "run_times": {"relaxation_and_ground_state": ["The learned potential PET-OMat, first guess at the structure, which DFT may not use (20 atoms): 10 s on 4 vCPUs (AMD EPYC).", "r²SCAN single point (20 atoms, 36 k-points, spin-polarised): 59 s on 4 vCPUs (Intel Xeon).", "r²SCAN single point, 67 runs (spin-polarised): from 21 s (20 atoms, 144 k-points, light settings) to 2.9 min (40 atoms, 180 k-points) on 16 vCPUs, summing to 71 min.", "r²SCAN relaxation, 7 runs (spin-polarised): from 68 s (20 atoms, 120 k-points, 6 steps) to 3.4 min (40 atoms, 80 k-points, 6 steps) on 16 vCPUs (Intel Xeon), summing to 14 min.", "r²SCAN single point with band energies, 2 runs (40 atoms, 180 k-points, spin-polarised): 3.6 min (bands at 123 k-points) and 6.9 min (bands at 122 k-points) on 16 vCPUs.", "Together these used 25 vCPU-hours."]}}